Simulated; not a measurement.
{"formula": "MnCoGe", "space_group": "Pnma", "property": "dilute substitutional solute", "of": {"solute": "As"}, "method": {"name": "r²SCAN supercell, relaxed in a fixed cell and corrected for its strain", "program": "dft", "known_error": "In pure non-magnetic metals, plain r²SCAN missed 22 measured heats of solution by 0.13 eV on average and up to 0.5, 32 changes of volume by 0.6 Å³ and up to 3.8, with transition metals' the worst, and 18 bindings with a vacancy by 0.07 eV and up to 0.2, and all three heats at saturation were 0.3 to 0.7 eV too high; no compound was checked; no magnet was checked in this functional."}, "notes": ["One atom of As took the place of one of Ge or Co or Mn in a ferromagnetic supercell of 72 atoms that repeats every 9.8 Å, and the atoms were relaxed in the fixed cell. Each of three unlike sites was calculated.", "The remaining notes are on the crystal's structure and ground state.", "A real form can lie above another if it is made at high pressure or temperature. DFT can also misrank two forms, as r²SCAN puts rutile above anatase, and hcp Co above bcc.", "r²SCAN puts the magnetic metals Cr, Fe and Co too low in energy beside many of their compounds, so one that has been made can seem unstable, most of all where that element is among its competing phases.", "r²SCAN can give a metal moments that are too large, or that the real one lacks, and can choose the wrong order.", "r²SCAN's large moments on Mn made several metals' volumes over 5% too large in our tests."], "values": {"replaces": "Ge", "heat_of_solution_from_its_element_eV": -0.25, "chemical_potential_of_the_replaced_atom_for_that_heat_from_its_element_eV": 0.0, "heat_of_solution_at_saturation_eV": 0.37, "change_of_volume_Å3_per_solute_atom": 1.5}, "structure": {"cell": {"a": 5.903, "b": 3.828, "c": 6.89}, "sites": [["Mn", "4c", 0.0147, 0.25, 0.194], ["Co", "4c", 0.161, 0.25, 0.558], ["Ge", "4c", 0.2707, 0.25, 0.882]], "relaxed_in": "r²SCAN", "starting_structure": "a calculated one from the Materials Project"}, "ground_state": {"method": "r²SCAN", "program": "dft", "energy_above_hull_meV_per_atom": 21, "magnetic_order": "ferromagnetic"}, "notes_on_the_results": {"notes": ["Its heat of solution on Ge is −0.25 eV, counted from black As (space group Cmce, not its usual form), so dissolving it gives off heat. That is for the growth of the host that favours the solute most, with a chemical potential, counted from the element at 0 K, of 0.00 eV for Ge, in equilibrium with elemental Ge. The heat would be 1.91 eV on Co and 2.03 eV on Mn, in the growth that favours each. At saturation the heat on Ge is 0.37 eV, with chemical potentials, counted from the elements at 0 K, of −0.61 eV for As and 0.00 eV for Ge, in equilibrium with elemental Ge, solid Mn₅Ge₃ from the Materials Project and solid Mn₃As₂ from our own calculations. That heat depends on how stable solid Mn₃As₂ really is, for which only a predicted structure was used. The higher the heat at saturation, the less dissolves.", "With the As on Ge, relaxing moves the nearest atoms: 4 Co by 0.03 Å inwards; 5 Mn by 0.02 Å outwards on average. The As stays on the site, and as nearest neighbours has 4 Co at 2.28 to 2.31 Å and 5 Mn at 2.62 to 2.66 Å. By the cell's stress and the host's bulk modulus, each atom of As would swell the crystal by 1.5 Å³, or 11% of a mean atom's volume. The As has next to no moment. It changes the crystal's net moment by +0.89 μB.", "On Co the As would change the volume by +17.0 Å³, and has 2 Co at 2.46 Å, 4 Ge at 2.51 to 2.58 Å and 4 Mn at 2.68 to 2.96 Å. On Mn it would change the volume by +9.6 Å³, and has 5 Ge at 2.52 to 2.83 Å, 6 Co at 2.54 to 3.24 Å and 4 Mn at 2.94 to 3.49 Å.", "No site between the atoms was calculated. Each cell was relaxed again after the As had been pushed 0.3 Å off its place, so that no symmetry could hold it. That gained no more than 0.02 eV. A lower form may still have been missed. Zero-point motion and the entropy of vibrations are left out.", "The remaining notes are on the crystal's structure and ground state.", "The crystal lies 21 meV per atom above another structure of this formula, one built by analogy with a form of MnRhGe, in space group Ima2."]}, "run_times": {"this_property": ["Choice of a supercell: 2 s on 16 vCPUs (Intel Xeon).", "r²SCAN single point (12 atoms, 960 k-points, spin-polarised): 2.5 min on 4 vCPUs (Intel Xeon 6975P-C).", "r²SCAN single point, 5 runs (spin-polarised): from 44 s (12 atoms, 960 k-points) to 16 min (72 atoms, 160 k-points) on 16 vCPUs (AMD EPYC), summing to 46 min.", "r²SCAN relaxation in a fixed cell, 9 runs (72 atoms, 18 k-points, spin-polarised): from 3.4 min (4 steps) to 6.0 min (8 steps) on 16 vCPUs, summing to 42 min.", "Together these used 24 vCPU-hours.", "Its runs, timed or not, include those on the perfect crystal, but not any shared ones behind its elements' energies and its competing phases."]}}